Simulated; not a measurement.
{"formula": "K3Tl3VBr8", "space_group": "R-3m", "property": "refractive index and optical absorption", "method": {"name": "r²SCAN+U+rVV10 by independent particles, moved to HSE06's gap, without excitons, local fields, phonons or spin–orbit coupling", "program": "dft", "known_error": "We have no test on magnets, and in our tests on 54 other crystals with direct gaps over 1.2 eV, it missed the refractive index measured below the gap by 3% on average."}, "notes": ["In a magnet one shift for all transitions is crude, and those within an ion's own shell, which colour many such crystals, are missing. If p, d or f levels of Tl form a band edge, spin–orbit coupling mixes them, which can brighten a weak or forbidden transition, though not one that parity forbids, and can shrink the spread between polarisations.", "Spin–orbit coupling, which is left out, narrows the band gap by an estimated 0.11 eV, and may move the onsets by as much.", "The onsets share the error of HSE06's gap. In our tests on 44 magnetic insulators of 3d metals, HSE06 missed the measured gap, mostly an edge of absorption, by 0.7 eV on average, and was usually too wide.", "Coordinates of k are in the reciprocal axes of the conventional cell.", "The remaining notes are on the crystal's structure and ground state.", "In our tests on five chlorides and bromides, the gap in r²SCAN with a U was up to 1.5 eV too narrow.", "With spin–orbit coupling a gap in r²SCAN+U+rVV10 is usually too narrow, so it needn't be nearer the real one than the gap without.", "r²SCAN+U+rVV10 can choose the wrong magnetic order, or give one to a crystal that really has none."], "caution": "The crystal's structure or ground state is in some doubt; see the notes after the results.", "structure": {"cell": {"a": 9.116, "c": 22.756}, "sites": [["K", "9d", 0.5, 0, 0.5], ["Tl", "9e", 0.5, 0, 0], ["V", "3b", 0, 0, 0.5], ["Br", "6c", 0, 0, 0.2473], ["Br", "18h", 0.14, 0.86, 0.5684]], "relaxed_in": "r²SCAN+U+rVV10 (U = 1 eV on V)", "starting_structure": "a calculated one from the Alexandria database"}, "values": {"refractive_index_at_long_wavelengths": 1.81, "electronic_permittivity": 3.29, "refractive_index_at_589_nm": 1.86, "refractive_index_at_589_nm_by_polarisation": {"across c": 1.84, "along c": 1.9}, "birefringence_at_long_wavelengths": 0.048, "birefringence_at_589_nm": 0.056, "abbe_number": 25, "onset_of_direct_absorption_at_1_per_μm_eV": 4.66, "onset_above_band_gap_eV": 1.13, "onset_of_direct_absorption_at_10_per_μm_eV": 5.53, "direct_absorption_at_589_nm_per_μm": 0, "efficiency_of_an_ideal_solar_cell_0.5_μm_thick_by_direct_absorption_percent": 0.2}, "ground_state": {"method": "r²SCAN+U+rVV10", "program": "dft", "energy_above_hull_meV_per_atom": 45, "magnetic_order": "ferromagnetic", "kind_of_order_is_decided_in_this_method": false}, "notes_on_the_results": {"notes": ["Every transition is moved up by 0.86 eV, which makes the least direct gap 3.62 eV, as in HSE06. The band gap in HSE06 is 3.53 eV, and without phonons nothing is absorbed between the two.", "The transition across r²SCAN+U+rVV10's least direct gap, at the zone-boundary point k = (0, 0.5, 1), is forbidden or nearly so: its Kane energy 2|p|²/m is under 0.01 eV. The first transition at that point whose mean Kane energy is 1 eV or more lies 2.23 eV higher.", "Direct absorption that is under 1 per μm, but can still matter in a thick piece, begins at the least direct gap of 3.62 eV.", "Some polarisation reaches 1 per μm at 4.64 eV, and at 4.75 eV all of them do, a spread of 0.10 eV. By axis, it is first reached at 4.75 eV across c and 4.64 eV along c.", "Up to 11 eV, the mean ε₂, smoothed by 0.1 eV, has peaks of 6.0 at 6.8 eV and 3.0 at 9.3 eV.", "The remaining notes are on the crystal's structure and ground state.", "The magnetic order is undecided, since the lowest states are too close to rank with confidence. The spins lie 9.1 Å or more apart and hardly couple, so they would be paramagnetic at all but the lowest temperatures.", "The gap depends on the order: in r²SCAN+U+rVV10 and on the same k-points, another state, with opposed spins and no net moment, has a gap that is 0.16 eV wider."]}, "run_times": {"this_property": ["HSE06 single point with band energies (15 atoms, 16 k-points, bands at 2 k-points, spin-polarised): 32 s on 16 vCPUs (Intel Xeon).", "r²SCAN+U+rVV10 single point with independent-particle optics (15 atoms, 4×4×4 k-mesh, 167 bands, k·p interpolation between the k-points, spin-polarised): 44 s on 16 vCPUs (Intel Xeon).", "r²SCAN+U+rVV10 single point with independent-particle optics (15 atoms, 4×4×4 k-mesh, 1 k-point for the optics, 42 empty bands, spin-polarised): 41 s on 16 vCPUs (Intel Xeon).", "Together these used 31 vCPU-minutes."]}}